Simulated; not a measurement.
{"formula": "MgVRh2", "space_group": "Fm-3m", "property": "optical response and colour of a metal", "method": {"name": "r²SCAN", "program": "dft", "known_error": "In our tests on 21 metals, its reflectance near 633 nm missed the measured one by 4 percentage points in the median, but by 19 to 28 in copper, TiN and AuAl₂, and in an earlier test by 38 in VN."}, "notes": ["The spectrum is that of independent particles, without local fields or spin–orbit coupling. The free electrons' damping isn't calculated, but taken as 0.1 eV. The transitions between bands are smeared by 0.1 eV, and their lifetimes, which would smooth peaks and dips, are left out.", "A reflectance is a flat surface's at normal incidence, and the colour is that of its mirror reflection in daylight. They and ε are means over polarisations. The film is free-standing and has that mean ε, and the sunlight is AM1.5G. The sphere is far smaller than the wavelength, and a value for a range is a mean over photon energy. The dip is the lowest clear local minimum from 390 to 750 nm, and its place is only rough.", "These are the figures of the magnetic order that is given, and can change much with that order. The plasma energy and colour can be far off if the moments are false. Its magnetic order, with its orbitals, has less symmetry than the structure, and so adds to any difference between polarisations. Domains, or warmth, would average that part out.", "The lowest plasmon is taken as the first energy at which ε₁ rises through zero with an ε₂ under 2, or under 5 if that zero is sharp. The strongest peak of energy loss can lie far higher. Over 8 eV ε₁ often grazes zero, so the plasmon can be many eV wide, and another zero could have counted. Its energy hasn't been tested against measurement.", "The remaining notes are on the crystal's structure and ground state.", "r²SCAN can give a metal moments that are too large, or that the real one lacks, and can choose the wrong order."], "caution": "The crystal's structure or ground state is in some doubt; see the notes after the results.", "structure": {"cell": {"a": 6.082}, "sites": [["Mg", "4a", 0, 0, 0], ["V", "4b", 0.5, 0.5, 0.5], ["Rh", "8c", 0.25, 0.25, 0.25]], "relaxed_in": "r²SCAN", "starting_structure": "a calculated one from the Materials Project"}, "values": {"unscreened_plasma_energy_of_free_electrons_eV": 2.52, "polarisation_of_plasmon_and_onset": "in the direction in which the crystal conducts best", "lowest_plasmon_eV": 8.66, "interband_onset_eV": null, "reflectance_percent": {"450 nm": 55, "550 nm": 55, "633 nm": 55, "650 nm": 55}, "permittivity_at_633_nm": {"ε1": 3.7, "ε2": 23}, "dip_in_reflectance": {"wavelength_nm": 520, "reflectance_percent": 54}, "interband_ε2": {"0.5 eV": 90, "0.75 eV": 50, "1 eV": 40, "1.25 eV": 33, "1.5 eV": 28, "2 eV": 23, "3 eV": 20, "5 eV": 7.7}, "colour_CIELAB": {"L*": 79, "a*": 1, "b*": 0, "C*": 1}, "sunlight_absorbed_by_an_opaque_piece_percent": 41, "daylight_through_a_10_nm_film_percent": 19, "width_of_hyperbolic_range_eV": null, "absorption_of_a_small_sphere_in_water_um2_per_um3": {"400 to 700 nm": 11, "700 to 1350 nm": 4.8}, "mean_interband_ε2_from_800_to_2500_nm": 44}, "ground_state": {"method": "r²SCAN", "program": "dft", "energy_above_hull_meV_per_atom": 63, "magnetic_order": "antiferromagnetic"}, "notes_on_the_results": {"notes": ["The free electrons' plasma energy is 2.52 eV (2.8 at 8° from a, 2.8 at 8° from b and 1.8 along c). The plasmon is given for light polarised in the direction in which the crystal conducts best. That polarisation's ε₁ first rises through zero at 1.49 eV, but with an ε₂ of 21 that is too damped to count as a plasmon. The lowest zero that is sharp, or has little loss, is the plasmon at 8.66 eV.", "For light polarised in the direction in which the crystal conducts best, the ε₂ of the transitions between bands is already over 1 at 0.3 eV, the lowest energy that is looked at, so no onset is given. A clear window, in which it stays under 1 just above the plasmon, is looked for only where the plasmon lies under 5 eV.", "At 633 nm, by axis, ε is −6.9 + 24i along c, 9.0 + 23i at 34° from b and 9.0 + 23i at 34° from a. Depending on the polarisation, the reflectance runs from 51 to 63%, a contrast of 11 points by the unrounded values.", "The absorption of a small sphere of it in water has no strong, clear peak between 0.5 and 5 eV, but rises to 63 μm² per μm³ by 5 eV. The sphere's plasmon needs ε₁ near −3.5 and a small ε₂.", "From 0.78 eV to 2.20 eV, ε₁ is negative for one polarisation and positive for another, and that is the widest of several such stretches. But to count as hyperbolic it has to be larger in size than ε₂ in both, and no such range is 0.05 eV wide. Within that stretch it comes nearest at 1.96 eV, where ε is −6.9 + 24i along c and 9.0 + 23i along b.", "The order of its spins splits polarisations that the structure makes alike, so its contrast between polarisations and any hyperbolic range may owe something to that order, and aren't given as values.", "The remaining notes are on the crystal's structure and ground state.", "Another structure of this formula, one from Alexandria in space group P4/mmm, lies 44 meV per atom below the crystal.", "A non-collinear magnetic order, of which none was calculated, is likely to be lower.", "In its magnetic order, a distortion strains the crystal by up to 1.5%, which is averaged out in the structure that is given."]}, "run_times": {"this_property": ["r²SCAN single point with independent-particle optics (16 atoms, 1,024 k-points, 246 bands, k·p interpolation between the k-points, spin-polarised): 4.2 min on 16 vCPUs (Intel Xeon)."]}}